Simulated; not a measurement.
{"formula": "CsTl2AlF6", "space_group": "R-3m", "property": "effective masses", "method": {"name": "r²SCAN without spin–orbit coupling or phonons, as the bare bands' conductivity masses, averaged over each edge's carriers at 300 K", "program": "The DFT code and BoltzTraP2 26.3.1", "known_error": "Without spin–orbit coupling, masses in compounds of Tl, Pb, Bi, Po or At can be far off, and in our tests on two lead chalcogenides were about four times the measured ones or more."}, "notes": ["A carrier's mass is the harmonic mean over directions.", "The distance to the next band is the least at one k-point, among the states within 0.1 eV of the edge.", "Spin–orbit coupling on its heavy atoms can change the masses markedly.", "Values are capped at 50 mₑ. A heavier mass is only rough, and the interpolation's noise can make it far too light.", "Coordinates of k are in the reciprocal axes of the conventional cell.", "The remaining notes are on the crystal's structure and ground state.", "Without spin–orbit coupling, the gap in r²SCAN of a halide of Tl or Pb is typically about 10% too narrow.", "With spin–orbit coupling a gap in r²SCAN is usually too narrow, so it needn't be nearer the real one than the gap without."], "structure": {"cell": {"a": 5.908, "c": 19.863}, "sites": [["Cs", "3a", 0, 0, 0], ["Tl", "6c", 0, 0, 0.2128], ["Al", "3b", 0, 0, 0.5], ["F", "18h", 0.1471, 0.8529, 0.5516]], "relaxed_in": "r²SCAN", "starting_structure": "a calculated one from the Open Quantum Materials Database"}, "values": {"electron_mass_mₑ": 0.62, "electron_masses_by_direction_mₑ": {"in the ab plane": 0.61, "along c": 0.65}, "electron_density_of_states_mass_mₑ": 1.4, "effective_density_of_conduction_states_at_300_K_per_cm3": 4e+19, "conduction_bottom_at": "zone-boundary point k = (0, 0.5, 1)", "distance_to_the_next_conduction_band_eV": 0.65, "hole_mass_mₑ": 1.9, "hole_masses_by_direction_mₑ": {"in the ab plane": 1.3, "along c": "over 50"}, "hole_density_of_states_mass_mₑ": 11, "effective_density_of_valence_states_at_300_K_per_cm3": 8.9e+20, "valence_top_at": "zone-boundary point k = (0, 0.5, 1)", "distance_to_the_next_valence_band_eV": 0.04}, "ground_state": {"method": "r²SCAN", "program": "dft", "energy_above_hull_meV_per_atom": 12, "magnetic_order": "none"}, "notes_on_the_results": {"notes": ["Holes, whose edge lies at the zone-boundary point k = (0, 0.5, 1): 1.31 mₑ in the ab plane and 59 along c, with a harmonic mean of 1.94. Their density-of-states mass, with all bands and valleys, is 10.8 mₑ. At the edge's own wavevector, the next band lies 0.31 eV lower. Among the states within 0.1 eV of the edge, that vertical distance falls to about 0.04 eV."]}, "run_times": {"this_property": ["r²SCAN single point with band energies, 2 runs (10 atoms, 4×4×4 k-mesh): 14 s (bands at 32 k-points) and 15 s (bands at 63 k-points) on 4 vCPUs (Intel Xeon).", "r²SCAN single point with band energies, 4 runs (10 atoms, 4×4×4 k-mesh): from 4 s (bands at 206 k-points) to 12 s (bands at 320 k-points) on 16 vCPUs (Intel Xeon), summing to 34 s.", "BoltzTraP2, band interpolation and Boltzmann transport (10 atoms, 3 bands, 528 irreducible k-points): 16 s on 4 vCPUs (AMD EPYC).", "Together these used 12 vCPU-minutes."]}}